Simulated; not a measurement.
{"formula": "Mn3GeS7", "space_group": "P1", "property": "refractive index and optical absorption", "method": {"name": "r²SCAN+rVV10 by independent particles, moved to HSE06's gap, without excitons, local fields, phonons or spin–orbit coupling", "program": "dft", "known_error": "We have no test on magnets, and in our tests on 54 other crystals with direct gaps over 1.2 eV, it missed the refractive index measured below the gap by 3% on average."}, "notes": ["In a magnet one shift for all transitions is crude, and those within an ion's own shell, which colour many such crystals, are missing. Local fields would lower the index and the absorption most for light polarised perpendicular to its layers. In our tests on four layered semiconductors, that index less the one within the layers was 0.2 to 0.6 too high, so a large birefringence may be half the real one, and a small one many times too small or of the wrong sign.", "HSE06 can hold up moments and open a false gap in a compound that is really a metal, as many with one d electron or a mixed valence are.", "The onsets share the error of HSE06's gap. In our tests on 44 magnetic insulators of 3d metals, HSE06 missed the measured gap, mostly an edge of absorption, by 0.7 eV on average, and was usually too wide.", "The remaining notes are on the crystal's structure and ground state.", "Without a U, the gap in r²SCAN+rVV10 of a compound with moments on an open d shell can be several times too narrow.", "r²SCAN+rVV10 can choose the wrong magnetic order, or give one to a crystal that really has none."], "caution": "Some of these results are doubtful; see the notes after them.", "values": {"refractive_index_at_long_wavelengths": 3.16, "electronic_permittivity": 9.98, "refractive_index_at_589_nm": 3.73, "refractive_index_at_589_nm_by_polarisation": {"at 41° from c": 3.15, "at 27° from a": 3.65, "at 27° from b": 4.3}, "birefringence_at_long_wavelengths": 0.59, "birefringence_at_589_nm": 1.153, "abbe_number": null, "onset_of_direct_absorption_at_1_per_μm_eV": 1.34, "onset_above_band_gap_eV": 0.4, "onset_of_direct_absorption_at_10_per_μm_eV": 1.62, "direct_absorption_at_589_nm_per_μm": 12, "efficiency_of_an_ideal_solar_cell_0.5_μm_thick_by_direct_absorption_percent": 21.0}, "structure": {"cell": {"a": 5.893, "b": 6.864, "c": 6.509, "alpha": 106.5, "beta": 114.46, "gamma": 91.04}, "sites": [["Mn", "1a", 0, 0, 0], ["Mn", "1a", 0.0326, 0.5088, 0.0072], ["Mn", "1a", 0.5422, 0.7339, 0.9796], ["Ge", "1a", 0.5296, 0.2664, 0.9538], ["S", "1a", 0.0935, 0.1922, 0.7883], ["S", "1a", 0.1045, 0.7062, 0.7965], ["S", "1a", 0.4721, 0.5678, 0.2245], ["S", "1a", 0.5545, 0.9328, 0.7528], ["S", "1a", 0.6017, 0.4218, 0.7224], ["S", "1a", 0.978, 0.8195, 0.2439], ["S", "1a", 0.9555, 0.316, 0.2356]], "relaxed_in": "r²SCAN+rVV10", "starting_structure": "a calculated one from the Alexandria database"}, "ground_state": {"method": "r²SCAN+rVV10", "program": "dft", "energy_above_hull_meV_per_atom": 109, "magnetic_order": "antiferromagnetic"}, "notes_on_the_results": {"notes": ["Every transition is moved up by 0.59 eV, which makes the least direct gap 1.22 eV, as in HSE06. The band gap in HSE06 is 0.95 eV, and without phonons nothing is absorbed between the two.", "The transition across r²SCAN+rVV10's least direct gap is weak: its Kane energy 2|p|²/m is 0.02 eV, as a mean over polarisations. The first transition at that point whose mean Kane energy is 1 eV or more lies 1.45 eV higher.", "Some polarisation reaches 1 per μm at 1.29 eV, and at 1.43 eV all of them do, a spread of 0.15 eV. The first polarisation lies at 32° from c and the last at 8° from b, 49° apart.", "Up to 8 eV, the mean ε₂, smoothed by 0.1 eV, has a peak of 11 at 2.7 eV.", "Light of 589 nm lies above the direct gap, so the index there is the real part of a complex one, which we haven't tested and which can change fast with the wavelength. The mean index rises by 0.0886 from 656 to 486 nm, for an Abbe number of 31.0, which doesn't count, since the crystal absorbs at or near those wavelengths.", "Sunlight (AM1.5G) offers 51.2 mA/cm² above the band gap of 0.95 eV, of which a film 500 nm thick on a mirror, with no reflection at its front, absorbs 35.2 by direct transitions. With only the radiative loss of a perfect absorber with that gap, a film's efficiency would be 21.0%."]}, "run_times": {"this_property": ["HSE06 single point with band energies, 2 runs (22 atoms, 18 k-points, bands at 8 k-points, spin-polarised): 58 to 77 s each on 16 vCPUs (AMD EPYC).", "PBEsol+U single point, 6 runs (22 atoms, 8 k-points, spin-polarised): 10 to 17 s each on 4 vCPUs (AMD EPYC), summing to 82 s.", "PBEsol+U search for the lowest filling of the orbitals (22 atoms, 8 k-points, spin-polarised, light settings): 19 s on 4 vCPUs (AMD EPYC).", "r²SCAN+rVV10 single point with independent-particle optics (22 atoms, 96 k-points, 218 bands, k·p interpolation between the k-points, spin-polarised): 2.9 min on 16 vCPUs (AMD EPYC).", "r²SCAN+rVV10 single point with independent-particle optics (22 atoms, 96 k-points, 1 k-point for the optics, 61 empty bands, spin-polarised): 67 s on 16 vCPUs (AMD EPYC).", "Together these used 1.8 vCPU-hours."]}}